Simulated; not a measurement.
{"material": "amorphous Sb₂₃Ge₂₁Te₅₆", "nominal_atomic_percent": {"Ge": 21.0, "Sb": 23.0, "Te": 56.0}, "how_its_cells_were_made": "A learned potential (a NEP) cooled 6 melts of about 100 atoms (starting temperature 1200 K) at 0.7 to 6.3 K/ps, under 0.3 GPa, and another, PET-MAD, annealed them. VASP, in r²SCAN+rVV10 without spin, then relaxed each glass's atoms and volume at 0 K. The melts were cooled under a load, which was chosen to bring six trial glasses near their measured densities. So fast a quench leaves more disorder than a real glass has, and the composition may really crystallise or unmix.", "cell": "Number 5 of 6. One cell's values scatter about the glass's.", "atoms_in_the_cell": {"Ge": 20, "Sb": 22, "Te": 54}, "structure": {"method": "A learned potential's quench, last relaxed in r²SCAN+rVV10 by our DFT code.", "cubic_cell_side_angstrom": 14.768, "positions_angstrom": {"Ge": [[1.36, 13.76, 11.98], [11.75, 5.22, 2.29], [3.38, 1.85, 12.51], [3.95, 5.81, 3.11], [13.67, 12.42, 2.72], [0.14, 6.75, 13.49], [8.45, 4.19, 2.34], [8.54, 13.7, 5.59], [10.7, 9.92, 2.23], [12.95, 1.43, 2.07], [1.52, 1.73, 6.16], [5.84, 3.12, 9.9], [3.98, 0.44, 3.63], [10.48, 1.06, 2.85], [4.54, 8.23, 2.34], [9.5, 9.61, 14.64], [3.83, 10.56, 12.12], [1.99, 6.91, 0.36], [12.36, 12.54, 14.13], [14.42, 3.59, 8.21]], "Sb": [[13.39, 1.25, 9.24], [12.74, 3.5, 13.44], [7.72, 4.42, 6.13], [13.33, 8.87, 2.37], [7.83, 11.86, 14.18], [0.0, 11.19, 9.43], [10.78, 11.52, 10.79], [1.77, 13.9, 14.7], [14.62, 6.13, 5.86], [8.2, 6.05, 10.1], [9.4, 6.86, 14.31], [5.83, 11.37, 4.12], [11.94, 11.64, 6.56], [1.63, 7.19, 9.91], [9.6, 8.03, 6.62], [9.19, 0.64, 8.95], [6.53, 4.1, 13.64], [11.25, 1.8, 7.29], [2.83, 12.46, 6.26], [4.44, 8.75, 7.57], [5.8, 0.81, 1.64], [8.85, 9.41, 11.28]], "Te": [[2.23, 3.83, 7.81], [6.79, 6.87, 13.12], [11.76, 10.02, 13.28], [4.15, 4.23, 11.61], [5.41, 0.2, 12.4], [1.33, 6.76, 2.89], [3.54, 9.37, 4.56], [4.16, 0.2, 6.29], [10.31, 3.48, 4.08], [9.31, 12.68, 8.32], [2.32, 2.47, 3.69], [14.65, 11.08, 0.72], [7.77, 8.96, 8.68], [5.49, 0.55, 9.65], [9.85, 4.98, 7.97], [7.1, 7.21, 5.48], [9.58, 10.33, 4.73], [11.09, 12.56, 2.03], [9.21, 3.24, 0.07], [14.39, 13.17, 7.47], [12.22, 6.91, 4.47], [3.75, 4.97, 0.56], [13.55, 6.08, 8.55], [13.63, 13.05, 11.51], [3.31, 12.59, 3.28], [13.25, 0.82, 14.27], [5.21, 11.47, 7.58], [0.32, 8.8, 11.83], [1.51, 1.31, 10.77], [14.03, 3.82, 1.97], [11.2, 14.58, 5.18], [7.61, 1.24, 6.67], [11.58, 2.5, 11.0], [9.77, 13.44, 12.79], [0.34, 4.47, 12.23], [12.69, 6.86, 0.07], [4.33, 8.33, 10.57], [6.17, 3.32, 3.22], [4.44, 13.01, 0.27], [12.23, 9.58, 8.47], [0.08, 14.7, 3.25], [8.09, 3.3, 11.33], [14.01, 10.65, 4.64], [5.63, 4.92, 8.01], [2.45, 1.89, 0.17], [2.77, 12.36, 10.21], [8.39, 6.79, 2.23], [13.86, 3.37, 5.61], [1.52, 8.92, 7.66], [3.27, 9.14, 0.21], [10.64, 7.05, 11.16], [6.6, 9.83, 1.91], [7.58, 13.72, 2.91], [6.46, 11.42, 11.71]]}}, "density": {"method": "The volume that VASP's r²SCAN+rVV10 gave after the learned potential's quench.", "known_error": "It was about 4% under the measured density in 32 chalcogenide glasses and films.", "g_per_cm3": 5.68}, "thermal_conductivity": {"method": "Calculated by the harmonic theory of Allen and Feldman, in r²SCAN+rVV10 without spin, by our plane-wave PAW DFT code. That relaxed the cell's atoms again at its volume, to 0.003 eV/Å, and found its force constants by perturbation theory, at 300 eV and Γ. They were interpolated to 4×4×4 wavevectors, with the long-ranged forces of the Born charges. A mode's diffusivity sums its couplings to the others by the heat flux, and we gave that sum's delta function a Gaussian's standard deviation of 0.3 meV, which is four spacings of the lower half of the modes. The modes have Bose–Einstein statistics, and the structure is frozen at every temperature. Anharmonicity, the long free paths of sound waves, any electrons' heat and a film's interfaces are left out.", "known_error": "It usually reads low, and it failed its check on changes. For about 35 chalcogenide glasses and films at room temperature, it gave a median of about 0.75 of the measured value, and 0.6 to 1.15 for eight in ten. Most bulk selenides read about 0.7, as did Ge₂Sb₂Te₅, the best-measured film, while one laboratory's films and two Te-rich glasses mostly read high. It followed the changes among bulk Ge–Ga–Se glasses, but among like tellurides it did worse than assuming none. Other temperatures are unchecked, and many such glasses soften or crystallise below 600 K.", "at_300_k_w_per_m_k": 0.153, "along_x_y_and_z_at_300_k_w_per_m_k": [0.138, 0.156, 0.164], "by_temperature_w_per_m_k": {"100 K": 0.143, "150 K": 0.149, "200 K": 0.151, "250 K": 0.152, "300 K": 0.153, "400 K": 0.153, "500 K": 0.154, "600 K": 0.154}}, "dielectric_response": {"method": "Perturbation theory in r²SCAN+rVV10 by our DFT code, on one shifted k-point, with the ions' part from the harmonic modes at Γ. One soft mode can dominate that part in a cell.", "known_error": "These weren't checked against measurements, and defect levels in a quenched cell's gap can inflate them. In 99 chalcogenide cells the electronic constant was a median 6% above that of a method in VASP, and the static one 9%. In this cell, the program warned that the k-points may be too few for this response.", "electronic_dielectric_constant": 19.9, "static_dielectric_constant": 42.3, "mean_born_charges_e": {"Ge": 2.11, "Sb": 3.16, "Te": -2.07}}, "notes_on_the_results": {"remarks": ["5 of the 6 melts showed Bragg peaks at first, and ended amorphous only when cooled again, faster."]}, "run_times": ["r²SCAN+rVV10 relaxation, perturbation theory with a field and Allen–Feldman sums in our DFT code (96 atoms): 1,056 s on 16 vCPUs (AMD EPYC)."]}